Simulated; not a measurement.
{"formula": "BiCdS2Br", "space_group": "C2/m", "property": "band gap under pressure", "method": {"name": "r²SCAN, from cells of slightly less and more volume with the shape and atoms relaxed, at 0 K", "program": "dft", "known_error": "In our tests of r²SCAN on nine mostly stiff crystals without moments, the gap's dE/d ln V was on average 1.0 eV from the measured one and its dE/dP 7 meV per GPa, though a soft crystal's error per GPa can be many times that."}, "notes": ["The slopes leave out spin–orbit coupling, which can change them.", "The remaining notes are on the crystal's structure and ground state.", "Without spin–orbit coupling, the gap in r²SCAN of a compound of Pb, Bi or Po can be far wider than the real one, as it is in PbTe and Bi₂Te₃.", "With spin–orbit coupling a gap in r²SCAN is usually too narrow, so it needn't be nearer the real one than the gap without."], "values": {"gap_slope_with_pressure_meV_per_GPa": 33.0, "gap_slope_with_log_volume_eV": -1.25, "least_direct_gap_slope_with_log_volume_eV": -1.25, "hydrostatic_bulk_modulus_GPa": 37.9}, "structure": {"cell": {"a": 13.073, "b": 4.03, "c": 9.656, "beta": 91.58}, "sites": [["Bi", "4i", 0.283, 0, 0.1941], ["Cd", "2a", 0, 0, 0], ["Cd", "2c", 0, 0, 0.5], ["S", "4i", 0.0812, 0, 0.7564], ["S", "4i", 0.3563, 0, 0.9464], ["Br", "4i", 0.3625, 0, 0.57]], "relaxed_in": "r²SCAN", "starting_structure": "a measured one from the Crystallography Open Database"}, "ground_state": {"method": "r²SCAN", "program": "dft", "energy_above_hull_meV_per_atom": 0, "band_gap_eV": 2.15, "band_gap_with_spin_orbit_eV": 1.72, "magnetic_order": "none"}, "notes_on_the_results": {"notes": ["With 2% less and more volume (steps of 0.02 in ln V), and the shape and atoms relaxed, the pressure changes by +0.82 and −0.69 GPa, which is a bulk modulus of 37.9 GPa. Each 1% of volume changes a by 0.39%, b by 0.17% and c by 0.44%, and the angles too.", "The r²SCAN gap changes by +25 meV when squeezed and by −25 meV when stretched, so dE/d ln V is −1.25 eV and dE/dP is 33.0 meV per GPa.", "The gap stays direct, so the least direct gap has nearly the same slope."]}, "run_times": {"this_property": ["r²SCAN relaxation in a fixed cell, 7 runs (10 atoms, 162 k-points): from 12 s (3 steps) to 24 s (5 steps) on 16 vCPUs (AMD EPYC), summing to 2.0 min.", "r²SCAN single point with band energies, 3 runs (10 atoms, 40 k-points): from 16 s (bands at 53 k-points) to 19 s (bands at 40 k-points) on 4 vCPUs (AMD EPYC), summing to 53 s.", "Together these used 36 vCPU-minutes."]}}